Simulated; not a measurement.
{"formula": "Zn2InTaN4", "space_group": "Pmn2_1", "property": "refractive index and optical absorption", "method": {"name": "r²SCAN by independent particles, moved to HSE06's gap, without excitons, local fields, phonons or spin–orbit coupling", "program": "dft", "known_error": "In our tests on 54 crystals with direct gaps over 1.2 eV, it missed the refractive index measured below the gap by 3% on average, while Abbe numbers were about a quarter too high, and absorption near the edge was often only half the measured."}, "notes": ["The onsets share the error of HSE06's gap. In our tests on 150 semiconductors to which it gave 1 to 4 eV, HSE06 missed the measured gap by 0.3 eV on average, and was up to about 1 eV too narrow in ionic ones.", "The remaining notes are on the crystal's structure and ground state.", "The gap in r²SCAN is typically 20 to 30% too narrow, by our tests."], "structure": {"cell": {"a": 6.777, "b": 5.769, "c": 5.419}, "sites": [["Zn", "4b", 0.249, 0.1678, 0], ["In", "2a", 0, 0.3282, 0.4992], ["Ta", "2a", 0, 0.6768, 0.0015], ["N", "2a", 0, 0.3522, 0.8986], ["N", "2a", 0, 0.6815, 0.3596], ["N", "4b", 0.2342, 0.8355, 0.8777]], "relaxed_in": "r²SCAN", "starting_structure": "a calculated one from the Alexandria database"}, "values": {"refractive_index_at_long_wavelengths": 2.4, "electronic_permittivity": 5.76, "refractive_index_at_589_nm": 2.49, "refractive_index_at_589_nm_by_polarisation": {"along a": 2.48, "along b": 2.46, "along c": 2.53}, "birefringence_at_long_wavelengths": 0.053, "birefringence_at_589_nm": 0.066, "abbe_number": 21, "onset_of_direct_absorption_at_1_per_μm_eV": 3.69, "onset_above_band_gap_eV": 0.74, "onset_of_direct_absorption_at_10_per_μm_eV": 4.13, "direct_absorption_at_589_nm_per_μm": 0, "efficiency_of_an_ideal_solar_cell_0.5_μm_thick_by_direct_absorption_percent": 0.5}, "ground_state": {"method": "r²SCAN", "program": "dft", "energy_above_hull_meV_per_atom": 0, "magnetic_order": "none"}, "notes_on_the_results": {"notes": ["Every transition is moved up by 0.85 eV, which makes the least direct gap 3.16 eV, as in HSE06. The band gap in HSE06 is 2.95 eV, and without phonons nothing is absorbed between the two.", "The transition across r²SCAN's least direct gap, at Γ, is forbidden or nearly so: its Kane energy 2|p|²/m is under 0.01 eV. The first transition at that point whose mean Kane energy is 1 eV or more lies 0.97 eV higher.", "Direct absorption that is under 1 per μm, but can still matter in a thick piece, begins at the least direct gap of 3.16 eV.", "Some polarisation reaches 1 per μm at 3.66 eV, and at 4.05 eV all of them do, a spread of 0.39 eV. By axis, it is first reached at 3.66 eV along a, 4.05 eV along b and 3.84 eV along c.", "Up to 10 eV, the mean ε₂, smoothed, has a peak of 9.3 at 7.0 eV.", "Sunlight (AM1.5G) offers 2.2 mA/cm² above the band gap of 2.95 eV, of which a film 500 nm thick on a mirror, with no reflection at its front, absorbs 0.2 by direct transitions. With only the radiative loss of a perfect absorber with that gap, a film's efficiency would be 0.5%."]}, "run_times": {"this_property": ["HSE06 single point with band energies (16 atoms, 54 k-points, bands at 7 k-points): 39 s on 16 vCPUs (AMD EPYC).", "r²SCAN single point with independent-particle optics, 2 runs (16 atoms, 72 k-points): 42 s (1 k-point for the optics, 33 empty bands) and 3.6 min (57 empty bands) on 4 vCPUs (AMD EPYC).", "Together these used 28 vCPU-minutes."]}}